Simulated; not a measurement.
{"formula": "SrMg2As2", "space_group": "P-3m1", "property": "point defect", "of": {"defect": "interstitial As"}, "method": {"name": "HSE06 supercell at one k-point, with the atoms held where r²SCAN+rVV10 left them after a search in PBEsol, and corrected for its size", "program": "VASP 6.6.1, with our DFT code for the band gap and the permittivities, and pydefect 0.10.1 for the correction", "known_error": "This sort of defect wasn't checked systematically, but donors' levels deeper than 0.1 eV were 0.3 eV from measured ones on average, and anion vacancies' 0.5 eV; it binds localised holes less deeply than our study in r²SCAN, by up to 2 eV in the widest gaps."}, "notes": ["Charges from +3 to −3 were calculated, in a supercell of 50 atoms whose images lie 10.6 Å apart. There, at one mean-value k-point, away from Γ, VASP relaxed 23 defect structures with PBEsol, and then, with r²SCAN+rVV10, the best at each charge that the defect held. A relaxation stops, often at its first step in the second functional, once it is predicted to gain under 4 meV more in the first or 8 meV in the second, and that gain is counted. One that runs out of steps may have up to 50 meV left. The size correction (after Kumagai and Oba) uses a static permittivity of 12.4 to 14.2 by axis.", "Each charge's spin was chosen at a k-point that splits degenerate levels, and in PBEsol unless another came close there, so a higher one may be the true one. Only its likeliest places were calculated, so a lower one may have been missed. Only the nearest neighbours are listed, so longer bonds may be left out.", "The remaining notes are on the crystal's structure and ground state.", "The gap in r²SCAN+rVV10 is typically 20 to 30% too narrow, by our tests."], "caution": "Some of these results are doubtful; see the notes after them.", "values": {"host_band_gap_eV": 1.95, "stable_charges": [3, 2, 1, 0, -1], "further_charges_may_be_stable": true, "transition_levels": [{"charges": "+3/+2", "above_valence_band_eV": 0.27, "below_conduction_band_eV": 1.68}, {"charges": "+2/+1", "above_valence_band_eV": 0.39, "below_conduction_band_eV": 1.56}, {"charges": "+1/0", "above_valence_band_eV": 1.03, "below_conduction_band_eV": 0.92}, {"charges": "0/-1", "above_valence_band_eV": 1.07, "below_conduction_band_eV": 0.88}]}, "structure": {"cell": {"a": 4.401, "c": 7.385}, "sites": [["Sr", "1a", 0, 0, 0], ["Mg", "2d", "1/3", "2/3", 0.3715], ["As", "2d", "1/3", "2/3", 0.738]], "relaxed_in": "r²SCAN+rVV10", "starting_structure": "a calculated one from the Materials Project"}, "ground_state": {"method": "r²SCAN+rVV10", "program": "our DFT code", "energy_above_hull_meV_per_atom": 0, "magnetic_order": "none"}, "notes_on_the_results": {"notes": ["VASP then ran HSE06 on eight of the defect's structures and on the perfect cell, with the atoms held. Those are the states that were stable in r²SCAN or might become so, and the hybrid hasn't tested any other charge. The valence-band top is the perfect cell's highest level, moved by r²SCAN's step from its k-point to the true top, and the gap of 2.0 eV is HSE06's by our DFT code.", "As the Fermi level rises through the gap, the defect's charge goes from +3 to +2, then +1, then 0, then −1. (+3/+2) lies 0.27 eV above the valence-band top and 1.68 eV below the conduction-band bottom. (+2/+1) lies 0.39 eV above the valence-band top and 1.56 eV below the conduction-band bottom. (+1/0) lies 1.03 eV above the valence-band top and 0.92 eV below the conduction-band bottom. (0/−1) lies 1.07 eV above the valence-band top and 0.88 eV below the conduction-band bottom.", "Counting from the valence-band top, the study from r²SCAN+rVV10's energies, in the same gap, has (+3/+2) at 0.22 eV; (+2/+1) at 0.41 eV; (+1/0) at 0.96 eV; (0/−1) at 1.09 eV. That study's energy at a charge of 0 isn't plain r²SCAN's, whose self-interaction tends to spread a carrier. The trapped hole's energy is taken from its orbital, as calculated in the same structure without that carrier.", "At a charge of −1, it has 1 As at 2.42 Å, 3 Mg at 2.43 to 2.71 Å and 1 Sr at 2.84 Å, and one Mg atom has moved 0.7 Å away from it. At a charge of 0, with one unpaired electron and 62% of the atoms' spin on two As, it has 2 As at 2.50 to 2.93 Å, 4 Mg at 2.52 to 2.96 Å and 1 Sr at 2.94 Å. At a charge of +1, it has 3 As at 2.64 to 2.73 Å, 3 Mg at 2.72 to 2.77 Å and 1 Sr at 2.84 Å. At a charge of +2, with one unpaired electron and 40% of the atoms' spin on one As, it has 3 As at 2.64 to 2.70 Å, 6 Mg at 2.77 to 3.14 Å and 1 Sr at 3.06 Å. At a charge of +3, it has 6 As at 2.70 to 3.29 Å and 6 Mg at 2.84 to 2.99 Å.", "With self-interaction taken out, the study in r²SCAN traps a hole 1.09 eV from the valence-band top, at a charge of 0. Methods can differ by half an eV or more on such a carrier, even on one structure.", "That near the valence-band top, and at so high a charge, (+3/+2) may not lie in the gap at all, given the error of the correction for the cell's size. The search stops at a charge of +3, though the defect has more electrons to lose. So a level may be missing where the Fermi level is low.", "The charges +2 and 0 are stable by 0.06 eV at most, which is within this method's error, so they may not all be stable."]}, "run_times": {"this_property": ["Our DFT code, r²SCAN single point, 2 runs (5 atoms): 6 s (75 k-points) and 7 s (375 k-points) on 4 vCPUs (AMD EPYC).", "Our DFT code, r²SCAN single point with band energies, 2 runs (5 atoms, 75 k-points): 7 s (bands at 25 k-points) and 9 s (bands at 69 k-points) on 4 vCPUs (AMD EPYC).", "Our DFT code, HSE06 single point with band energies (5 atoms, 75 k-points, bands at 4 k-points): 20 s on 16 vCPUs (AMD EPYC).", "Our DFT code, r²SCAN single point with band energies (5 atoms, 196 k-points, bands at 4 k-points): 6 s on 4 vCPUs (AMD EPYC).", "Our DFT code, r²SCAN DFPT Γ-point phonons, permittivity and Born charges with their ground state (5 atoms, 144 k-points, 320-point k-mesh for the density and further k-points of its own for the field's response): 20 s on 16 vCPUs (AMD EPYC).", "pydefect, finite-size charge corrections, 39 runs: 2 to 4 s each on 4 vCPUs, summing to 1.9 min.", "Its runs, timed or not, include those on the perfect crystal, and the semilocal search for the defect's structures."]}}